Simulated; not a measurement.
{"formula": "Rb2Pu2HfS6", "space_group": "C2/m", "property": "magnetic ordering temperature, exchange couplings and magnons", "method": {"name": "r²SCAN+rVV10 fit to collinear orders' energies, with a classical Monte Carlo", "program": "The DFT code and UppASD 6.0.2", "known_error": "Our tests had too few crystals with such spins to give its error."}, "notes": ["These values belong to the calculated collinear order, which may well not be the real one, and another order would have others.", "The couplings are from the energies of collinear orders, with the relaxed crystal held. 14 runs were made, in cells of up to 22 atoms. The k-meshes have 30 to 63 points. The order's distortion, which is averaged out of the structure, is left out of these runs too. It lowers the calculated order, so the model can understate that order's stability and its ordering temperature.", "The Curie–Weiss temperature is much rougher than an ordering temperature, and can have the wrong sign where couplings compete.", "With the same couplings, quantum spins S would have mean-field and Curie–Weiss temperatures (S + 1)/S times as large as these classical ones.", "The remaining notes are on the crystal's structure and ground state.", "A partly filled 5f shell has several states in r²SCAN, and a calculation can end in one that is up to 0.1 eV per atom above the lowest, with another gap and another ranking of the magnetic orders.", "r²SCAN puts the filled 5f levels of plutonium too high and the empty ones too low, so the real gap may be much wider than r²SCAN's.", "With spin–orbit coupling a gap in r²SCAN+rVV10 is usually too narrow, so it needn't be nearer the real one than the gap without.", "r²SCAN+rVV10 can choose the wrong magnetic order, or give one to a crystal that really has none."], "caution": "Some of these results are doubtful; see the notes after them.", "values": {"neel_temperature_K": null}, "structure": {"cell": {"a": 6.961, "b": 11.83, "c": 8.056, "beta": 107.03}, "sites": [["Rb", "4g", 0, 0.1715, 0], ["Pu", "4h", 0, 0.3339, 0.5], ["Hf", "2c", 0, 0, 0.5], ["S", "4i", 0.2422, 0, 0.3132], ["S", "8j", 0.2196, 0.155, 0.6877]], "relaxed_in": "r²SCAN+rVV10", "starting_structure": "a calculated one from the Alexandria database"}, "ground_state": {"method": "r²SCAN+rVV10", "program": "dft", "energy_above_hull_meV_per_atom": 10, "magnetic_order": "antiferromagnetic"}, "notes_on_the_results": {"notes": ["The fit is too poor for any of the figures below to be given as a value. Such a misfit comes from couplings of more than two spins, from orbitals that are filled differently in different orders, or from longer couplings than could be fitted.", "They are fitted to E = −Σ J e·e over pairs of unit vectors, so a positive J favours parallel spins. There are 6 couplings, out to 8.0 Å, which take in those of longer bonds. Of the couplings, 5 are too small to tell from none, and taken as none. The fit misses the energies by 4.8 meV per spin, where those energies span 21 meV per spin. The spins are Pu 5.0 μB, by the orders' net moments. Spin–orbit coupling is left out, and the functional describes the f moments of Pu badly, so what follows may be far from the truth.", "The chief couplings in meV, each with the first atom's number of such neighbours and how their spins lie: Pu–Pu +3.15 (4 at 6.86 Å, half opposed).", "All of one atom's couplings add up to: Pu 0.00 meV. In such a sum each counts as positive where it favours this order. In the model, parallel spins lie 6.3 meV per spin below this order, with the structure held.", "Cooled in UppASD, the model ends in a spiral or canted state, 6.3 meV per spin below this order. In that state the Pu–Pu pairs at 6.86 Å that are opposed in this order have a mean cosine of +1.00. The gain is under twice what the fit misses its own energies by, so it doesn't show which state is really lower.", "In a classical Monte Carlo (UppASD) the cooled state orders at 21 K, against 49 K in mean field. That state isn't the collinear order that was calculated. In one direction its order has next to no stiffness, since its layers or chains are hardly coupled or since couplings cancel, and a lone layer or chain of such spins never quite orders. So the Monte Carlo's figure is only an estimate: the temperature at which the order spreads across the finite sample that was simulated, or across one of its layers. Whether and where the real crystal orders would depend on its anisotropy and on quantum fluctuations, which are left out. The Curie–Weiss temperature is +49 K for these classical spins.", "The remaining notes are on the crystal's structure and ground state.", "The ground state's moments on plutonium are the spins alone, without the orbital moments that spin–orbit coupling brings. The real moments on plutonium, and their order, may be quite different, or they may vanish.", "In its magnetic order, a distortion strains the crystal by up to 0.3%, which is averaged out in the structure that is given."]}, "run_times": {"this_property": ["r²SCAN+rVV10 single point, 14 runs (spin-polarised): from 36 s (11 atoms, 63 k-points) to 12 min (22 atoms, 36 k-points) on 16 vCPUs, summing to 48 min.", "UppASD, classical Heisenberg Monte Carlo temperature scan with the model's ground state (4 spins and 8 couplings per cell, supercells of some thousands of spins): 68 s on 16 vCPUs (AMD EPYC).", "Together these used 13 vCPU-hours."]}}